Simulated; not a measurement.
{"formula": "In3SeCl7", "space_group": "P3m1", "property": "effective masses", "method": {"name": "r²SCAN+rVV10 without spin–orbit coupling or phonons, as the bare bands' conductivity masses, averaged over each edge's carriers at 300 K", "program": "The DFT code and BoltzTraP2 26.3.1", "known_error": "We have no test on bands as narrow as its holes', whose masses depend strongly on the functional, and whose real carriers often hop as small polarons, while in our tests the electrons' masses of 12 semiconductors were 8% off HSE06's."}, "notes": ["A carrier's mass is the harmonic mean over directions.", "The distance to the next band is the least at one k-point, among the states within 0.1 eV of the edge.", "Spin–orbit coupling on its heavy atoms can change the masses markedly.", "The remaining notes are on the crystal's structure and ground state.", "The gap of a halide in r²SCAN+rVV10 is typically 25 to 35% too narrow, by our tests."], "values": {"electron_mass_mₑ": 0.43, "electron_masses_by_direction_mₑ": {"in the ab plane": 0.38, "along c": 0.57}, "electron_density_of_states_mass_mₑ": 0.42, "effective_density_of_conduction_states_at_300_K_per_cm3": 6.8e+18, "conduction_bottom_at": "Γ", "distance_to_the_next_conduction_band_eV": 0.27, "hole_mass_mₑ": 5.9, "hole_masses_by_direction_mₑ": {"in the ab plane": 27, "along c": 2.3}, "hole_density_of_states_mass_mₑ": 9.6, "effective_density_of_valence_states_at_300_K_per_cm3": 7.4e+20, "valence_top_at": "K", "distance_to_the_next_valence_band_eV": 0.0}, "structure": {"cell": {"a": 7.476, "c": 6.008}, "sites": [["In", "3d", 0.1597, 0.8403, 0], ["Se", "1a", 0, 0, 0.265], ["Cl", "1b", "1/3", "2/3", 0.7534], ["Cl", "3d", 0.494, 0.506, 0.2192], ["Cl", "3d", 0.8373, 0.1627, 0.7496]], "relaxed_in": "r²SCAN+rVV10", "starting_structure": "a calculated one from the Alexandria database"}, "ground_state": {"method": "r²SCAN+rVV10", "program": "dft", "energy_above_hull_meV_per_atom": 23, "magnetic_order": "none"}, "run_times": {"this_property": ["r²SCAN+rVV10 single point with band energies, 3 runs (11 atoms, 36 k-points): from 8 s (bands at 3 k-points) to 18 s (bands at 31 k-points) on 4 vCPUs, summing to 34 s.", "r²SCAN+rVV10 single point with band energies, 4 runs (11 atoms, 36 k-points): from 12 s (bands at 135 k-points) to 28 s (bands at 320 k-points) on 16 vCPUs (AMD EPYC), summing to 74 s.", "BoltzTraP2, band interpolation and Boltzmann transport (11 atoms, 6 bands, 290 irreducible k-points): 14 s on 4 vCPUs (AMD EPYC).", "Together these used 23 vCPU-minutes."]}}